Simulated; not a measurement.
{"formula": "RuZn3", "space_group": "I4/mmm", "property": "relaxed structure and formation energy", "method": {"name": "r²SCAN", "program": "dft", "known_error": "On alloys and other crystals with few anions or none in our tests, it missed measured formation enthalpies by 0.05 eV per atom and volumes by 1.5% on average."}, "notes": ["A learned potential took the relaxation's first steps, and DFT finished it. No distortion of lower symmetry was looked for, except any that an order of spins or orbitals brings, so the crystal may be unstable against one.", "The hull is built from a list of measured and predicted phases of these elements, in the same method. Most of those were relaxed by a learned potential and then loosely by DFT, which in a few left the potential's cell as it was.", "In our tests the cohesive energies of 22 transition metals missed by 0.4 eV per atom on average, and a compound carries its elements' errors in proportion.", "The states at the Fermi level are averaged over about 0.1 eV.", "A label such as Zn1 counts that element's sites, in the structure's order.", "The formation energy is relative to hcp Ru and hcp Zn.", "The relaxed crystal is itself among the listed phases, one from the Materials Project.", "The calculation leaves out spin–orbit coupling, which is strong on Ru, and can change or remove the moments, and with them the order and any gap.", "r²SCAN can give a metal moments that are too large, or that the real one lacks, and can choose the wrong order."], "values": {"formation_energy_eV_per_atom": -0.175, "energy_above_hull_meV_per_atom": 0, "cohesive_energy_eV_per_atom": 2.85, "band_gap_eV": 0.0, "states_at_fermi_level_per_eV_per_atom": 0.2, "unenhanced_sommerfeld_coefficient_mJ_per_K2_per_mol_of_atoms": 0.46, "density_g_per_cm3": 9.14, "volume_Å3_per_atom": 13.51, "magnetic_order": "antiferromagnetic", "kind_of_order_is_decided_in_this_method": true, "net_moment_μB_per_formula_unit": 0.0, "dimensions_of_bonding": 3, "is_polar": false, "nearest_neighbours_Å": {"Ru–Zn": 2.63, "Zn–Zn": 2.63}, "neighbours": {"Ru": "12 Zn (8 at 2.63 and 4 at 2.77 Å) [cuboctahedron]", "Zn1": "8 Zn (4 at 2.63 and 4 at 2.74 Å) and 4 Ru at 2.63 Å [cuboctahedron]", "Zn2": "8 Zn (4 at 2.63 and 4 at 2.66 Å) and 4 Ru at 2.77 Å [cuboctahedron]", "Zn3": "4 Ru at 2.63 Å and 8 Zn (4 at 2.66 and 4 at 2.74 Å) [cuboctahedron]"}, "shortest_distances_of_other_pairs_Å": {"Ru–Ru": 3.71}, "lowest_mixture_of_other_formulas": [{"formula": "RuZn6", "space_group": "Fm-3m", "share_of_atoms": 0.583, "formation_energy_eV_per_atom": -0.162, "structure_is_from": "OQMD"}, {"formula": "Ru2Zn3", "space_group": "P4_132", "share_of_atoms": 0.417, "formation_energy_eV_per_atom": -0.12, "structure_is_by_analogy": true}], "energy_above_that_mixture_meV_per_atom": -31}, "measured": ["Measured at an unlisted temperature: a = 3.768 Å and c = 15.548 Å (Allio and Harbrecht, Dalton Transactions, 2006; COD 7007706). The relaxed volume is 2.1% smaller. In the measured cell, the relaxed fractional coordinates put every atom within 0.03 Å of its measured place.", "Measured: volume 13.80 Å³/atom (293 K, diffraction)."], "structure": {"cell": {"a": 3.714, "c": 15.666}, "sites": [["Ru", "4e", 0, 0, 0.1191], ["Zn", "4c", 0, 0.5, 0], ["Zn", "4d", 0, 0.5, 0.25], ["Zn", "4e", 0, 0, 0.3713]], "relaxed_in": "r²SCAN", "before_relaxation": {"source": "a measured one from the Crystallography Open Database", "space_group": "I4/mmm", "cell": {"a": 3.768, "c": 15.548}, "sites": [["Ru", "4e", 0, 0, 0.1175], ["Zn", "4c", 0, 0.5, 0], ["Zn", "4d", 0, 0.5, 0.25], ["Zn", "4e", 0, 0, 0.3713]]}}, "notes_on_the_results": {"notes": ["Learned potentials relaxed some other structures of this formula and put them higher, and DFT didn't calculate them, so one may still be lower. Of those with another symmetry than this one, the nearest is in space group P6_3/mmc, and is estimated to lie about 25 meV per atom higher.", "Its electrons could fill whole bands, but these overlap the next by at least 1.62 eV."]}, "run_times": {"relaxation_and_ground_state": ["r²SCAN single point, 7 runs (8 atoms): from 7 s (512 k-points, light settings) to 64 s (800 k-points, spin-polarised) on 4 vCPUs (AMD EPYC), summing to 4.0 min.", "r²SCAN single point, 6 runs (16 atoms, spin-polarised, light settings): from 13 s (256 k-points) to 64 s (288 k-points) on 16 vCPUs, summing to 3.5 min.", "r²SCAN relaxation, 3 runs (spin-polarised): from 36 s (8 atoms, 400 k-points, 5 steps) to 74 s (16 atoms, 200 k-points, 7 steps) on 16 vCPUs (AMD EPYC), summing to 2.7 min.", "r²SCAN single point with band energies (8 atoms, 800 k-points, bands at 184 k-points, spin-polarised): 2.0 min on 16 vCPUs (Intel Xeon).", "Together these used 2.5 vCPU-hours."]}}